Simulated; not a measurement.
{"formula": "Y3Ga5O12", "space_group": "Ia-3d", "property": "the elastic constants, and the bulk, shear and Young's moduli, in a hybrid", "method": {"name": "small strains in a hybrid, starting from the crystal as relaxed in r²SCANh", "program": "dft", "run_in": "r²SCANh", "as_run": ["The DFT code strained the relaxed crystal in r²SCANh. Its stresses are corrected for a coarse k-mesh by runs of r²SCAN."], "in_general": "The crystal is strained slightly along each independent direction, in the hybrid that relaxed it and its own magnetic order. Each cell's atoms are relaxed on a coarse k-mesh, and r²SCAN's change of stress on a fine one corrects for that, except in a magnetic or correlated insulator, or where a strain nearly closes r²SCAN's gap. The moduli are Hill's means at 0 K. The DFT code relaxes the crystal and each strained cell's atoms, and gives the stresses. Our own scripts combine them and fit the constants."}, "notes": ["The DFT code strained the relaxed crystal in r²SCANh. Its stresses are corrected for a coarse k-mesh by runs of r²SCAN."], "structure": {"cell": {"a": 12.252}, "sites": [["Y", "24c", 0.125, 0, 0.25], ["Ga", "16a", 0, 0, 0], ["Ga", "24d", 0.375, 0, 0.25], ["O", "96h", 0.0277, 0.0551, 0.6499]], "relaxed_in": "r²SCANh", "starting_structure": "a measured one from the Crystallography Open Database"}, "values": {"bulk_modulus_in_GPa": 181, "shear_modulus_in_GPa": 93, "Young's_modulus_in_GPa": 238}, "notes_on_the_results": {"notes": ["Elastic constants in GPa (atoms relaxed under strains of about 1%): C₁₁ = 297, C₁₂ = 122, C₄₄ = 96.8.", "A polycrystal, by Hill's mean: bulk modulus 181 GPa, shear modulus 92.9 GPa, Young's modulus 238 GPa, Poisson's ratio 0.28.", "Held at the hybrid's lattice and not its own, and with its atoms relaxed, r²SCAN gives a bulk modulus of 182 GPa and a shear modulus of 90.9 GPa."]}, "run_times": {"this_calculation": ["r²SCAN relaxation in a fixed cell for the elastic constants, 3 runs (80 atoms, 3×3×3 k-mesh, 4 steps): 40 s to 3.2 min each on 16 vCPUs, summing to 5.6 min.", "r²SCANh relaxation in a fixed cell for the elastic constants, 2 runs (80 atoms, 2 k-points, 3 steps): 53 to 57 s each on 16 vCPUs.", "r²SCAN single point for the elastic constants, 2 runs (80 atoms, 2 k-points): 13 to 14 s each on 4 vCPUs (AMD EPYC).", "r²SCAN single point for the elastic constants, 2 runs (80 atoms, 3×3×3 k-mesh): 18 to 48 s each on 16 vCPUs (Intel Xeon).", "Together these used 2.3 vCPU-hours."]}}